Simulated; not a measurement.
{"formula": "YPd8Ga4", "space_group": "I4/mmm", "property": "electric field gradients and quadrupole couplings", "method": {"name": "r²SCAN", "program": "our DFT code", "known_error": "In our tests on 74 crystals, 83 quadrupole couplings of various elements lay typically 10% from the measured ones, and within 25% four times in five, though small ones can be far off."}, "notes": ["The gradients are for atoms at rest. Vzz is the tensor's principal value of largest size. A coupling is the size of eQVzz/h, for the isotope's tabulated quadrupole moment Q (Stone, IAEA, INDC(NDS)-0833, 2021). A site's number counts its element's sites in the structure's order."], "caution": "Some of these results are doubtful; see the notes after them.", "values": {"sites": {"Y": {"Vzz_1e21_V_per_m2": 1.78, "asymmetry": 0.0}, "Pd1": {"Vzz_1e21_V_per_m2": 3.91, "asymmetry": 0.57, "isotope": "105Pd", "quadrupole_coupling_size_MHz": 62.4, "highest_NQR_line_MHz": 17.7}, "Pd2": {"Vzz_1e21_V_per_m2": -1.78, "asymmetry": 0.15, "isotope": "105Pd", "quadrupole_coupling_size_MHz": 28.5, "highest_NQR_line_MHz": 8.51}, "Ga": {"Vzz_1e21_V_per_m2": 6.32, "asymmetry": 0.08, "Vzz_axis": "at 87° to its shortest bond (to Pd)", "isotope": "69Ga", "quadrupole_coupling_size_MHz": 26.1, "highest_NQR_line_MHz": 13.1}}}, "structure": {"cell": {"a": 8.777, "c": 5.314}, "sites": [["Y", "2a", 0, 0, 0], ["Pd", "8i", 0.3367, 0, 0], ["Pd", "8j", 0.2777, 0.5, 0], ["Ga", "8f", 0.25, 0.25, 0.25]], "relaxed_in": "r²SCAN", "starting_structure": "a calculated one from the Alexandria database"}, "ground_state": {"method": "r²SCAN", "program": "our DFT code", "energy_above_hull_meV_per_atom": 58, "magnetic_order": "none"}, "notes_on_the_results": {"notes": ["Among the atoms of Ga, Vzz lies along 4 different directions.", "By Löwdin's projections, Ga's p orbital along the axis of Vzz holds 0.70 electrons, and the two across it 0.82 each on average. These counts move charge from anions to cations, so they compare only between sites with like neighbours, and to about 0.03 electron. In our tests an imbalance of under 0.2 electron followed the gradient poorly.", "The gradient at Pd1 and Pd2 is what is left of large parts that cancel. In our repeats of gradients over 0.3 × 10²¹ V/m² that passed our other checks, our DFT code's and VASP's sizes differed by over a quarter at 3 of 36 sites of Pd and 12 of 55 of Pt.", "At Y, Pd1 and Pd2, a coarser mesh of k-points may change the gradient by up to a quarter, or by 0.04 × 10²¹ V/m² where it is small."]}, "run_times": {"this_property": ["Our DFT code, r²SCAN single point with electric field gradients (13 atoms, 1,215 k-points): 11 s on 16 vCPUs (AMD EPYC).", "Our DFT code, r²SCAN single point with electric field gradients (13 atoms, 500 k-points): 45 s on 4 vCPUs (Intel Xeon).", "Our DFT code, r²SCAN single point (13 atoms, 500 k-points): 64 s on 4 vCPUs (Intel Xeon).", "Together these used 10 vCPU-minutes."]}}